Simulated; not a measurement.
{"formula": "C10H12CdN2O8S2", "space_group": "P2_1/c", "property": "effective masses", "method": {"name": "r²SCAN+rVV10 without spin–orbit coupling or phonons, as the bare bands' conductivity masses, averaged over each edge's carriers at 300 K", "program": "The DFT code and BoltzTraP2 26.3.1"}, "notes": ["A carrier's mass is the harmonic mean over directions.", "The distance to the next band is the least at one k-point, among the states within 0.1 eV of the edge.", "A density-of-states mass gives the effective density of states at 300 K, and can lie under the conductivity mass where a band isn't parabolic.", "Coordinates of k are in the reciprocal axes of the conventional cell.", "The remaining notes are on the crystal's structure and ground state.", "The gap in r²SCAN+rVV10 is typically 20 to 30% too narrow, by our tests."], "caution": "Some of these results are doubtful; see the notes after them.", "values": {"electron_mass_mₑ": 13, "electron_masses_by_direction_mₑ": {"at 9° from c": 7.8, "at 9° from the normal to the bc plane": 19, "along b": 19}, "electron_density_of_states_mass_mₑ": 11, "effective_density_of_conduction_states_at_300_K_per_cm3": 9.2e+20, "conduction_bottom_at": "near k = (0.13, 0, −0.5)", "distance_to_the_next_conduction_band_eV": 0.0, "hole_mass_mₑ": 5.5, "hole_masses_by_direction_mₑ": {"along a": 2.9, "along b": 6.4, "normal to the ab plane": 23}, "hole_density_of_states_mass_mₑ": 6.7, "effective_density_of_valence_states_at_300_K_per_cm3": 4.4e+20, "valence_top_at": "Γ", "distance_to_the_next_valence_band_eV": 0.0}, "structure": {"cell": {"a": 7.766, "b": 13.071, "c": 6.993, "beta": 95.41}, "sites": [["N", "4e", 0.2003, 0.1229, 0.1143], ["H", "4e", 0.0274, 0.2416, 0.057], ["H", "4e", 0.1237, 0.6644, 0.7327], ["H", "4e", 0.1531, 0.5726, 0.873], ["H", "4e", 0.2439, 0.1212, 0.6346], ["H", "4e", 0.3906, 0.0146, 0.179], ["H", "4e", 0.4488, 0.6717, 0.7635], ["Cd", "2a", 0, 0, 0], ["C", "4e", 0.1605, 0.2228, 0.1031], ["C", "4e", 0.2819, 0.2008, 0.6462], ["C", "4e", 0.363, 0.0958, 0.1706], ["C", "4e", 0.4515, 0.2286, 0.7026], ["C", "4e", 0.4916, 0.168, 0.2155], ["O", "4e", 0.0752, 0.5982, 0.7651], ["O", "4e", 0.1971, 0.7167, 0.1508], ["O", "4e", 0.2382, 0.582, 0.394], ["O", "4e", 0.306, 0.5494, 0.0667], ["S", "4e", 0.2943, 0.6261, 0.2171]], "relaxed_in": "r²SCAN+rVV10", "starting_structure": "a measured one from the Crystallography Open Database"}, "ground_state": {"method": "r²SCAN+rVV10", "program": "dft", "energy_above_hull_meV_per_atom": 209, "magnetic_order": "none"}, "notes_on_the_results": {"notes": ["The remaining notes are on the crystal's structure and ground state.", "Its volume ends 5% smaller than in the measured structure from which it began. The calculation leaves out thermal and zero-point expansion."], "on_the_method": {"known_error": "We have no test on bands as narrow as its electrons' and holes', whose masses depend strongly on the functional, and whose real carriers often hop as small polarons."}}, "run_times": {"this_property": ["r²SCAN+rVV10 single point with band energies, 6 runs (70 atoms, 18 k-points): from 13 s (bands at 1 k-point) to 2.2 min (bands at 320 k-points) on 16 vCPUs (AMD EPYC), summing to 7.1 min.", "BoltzTraP2, band interpolation and Boltzmann transport (70 atoms, 17 bands, 340 irreducible k-points): 6 s on 4 vCPUs (AMD EPYC).", "Together these used 1.9 vCPU-hours."]}}